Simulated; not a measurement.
{"formula": "LuBi2O4Br", "space_group": "P4/mmm", "property": "shifts of the vibrations at Γ with pressure", "method": {"name": "harmonic modes at Γ, from force constants by perturbation theory in r²SCAN, in cells with 2% less and more volume, with the shape and atoms relaxed", "program": "The DFT code, with our own scripts for the modes and their slopes", "known_error": "In our tests on 14 insulators without moments, half of 62 measured slopes, all under 10 cm⁻¹ per GPa, were met within 0.4, and nine in ten within 1.1."}, "notes": ["A Grüneisen parameter is −d ln ν/d ln V, and a slope is that times the frequency over the bulk modulus, both at zero pressure and 0 K.", "In our tests, two codes' Grüneisen parameters differed by up to 0.15 for lines above 170 cm⁻¹, and mostly by up to 0.4 for those from 90 to 150, and none under 90 was compared. For a line near 90 cm⁻¹ that pressure softens fast, they were −5.9 and −4.4.", "Polar modes are taken at their transverse frequencies.", "The vibrations are calculated without spin–orbit coupling, which can shift them with such heavy atoms.", "The remaining notes are on the crystal's structure and ground state.", "The gap in r²SCAN is typically 20 to 30% too narrow, by our tests.", "With spin–orbit coupling a gap in r²SCAN is usually too narrow, so it needn't be nearer the real one than the gap without."], "structure": {"cell": {"a": 3.848, "c": 9.24}, "sites": [["Lu", "1a", 0, 0, 0], ["Bi", "2h", 0.5, 0.5, 0.2662], ["O", "4i", 0, 0.5, 0.1453], ["Br", "1b", 0, 0, 0.5]], "relaxed_in": "r²SCAN", "starting_structure": "a measured one from the Crystallography Open Database"}, "values": {"highest_mode_slope_cm-1_per_GPa": 4.4, "highest_mode_gruneisen_parameter": 0.54, "least_gruneisen_parameter_of_modes_from_50_cm-1": 0.32, "modes": [{"frequency_cm-1": 58, "symmetry": "Eg", "allowed_in": "Raman", "gruneisen_parameter": 1.7, "slope_cm-1_per_GPa": 1.4, "kinetic_energy_and_motion": "Bi 95%"}, {"frequency_cm-1": 72, "symmetry": "Eu", "allowed_in": "infrared", "gruneisen_parameter": 5.4, "slope_cm-1_per_GPa": 5.7, "kinetic_energy_and_motion": "Br 89%"}, {"frequency_cm-1": 78, "symmetry": "A2u", "allowed_in": "infrared", "gruneisen_parameter": 5.0, "slope_cm-1_per_GPa": 5.7, "kinetic_energy_and_motion": "Br 85%"}, {"frequency_cm-1": 102, "symmetry": "Eu", "allowed_in": "infrared", "gruneisen_parameter": 0.9, "slope_cm-1_per_GPa": 1.4, "kinetic_energy_and_motion": "Lu 69%, Bi 30%"}, {"frequency_cm-1": 127, "symmetry": "A1g", "allowed_in": "Raman", "gruneisen_parameter": 0.8, "slope_cm-1_per_GPa": 1.4, "kinetic_energy_and_motion": "Bi 96%"}, {"frequency_cm-1": 189, "symmetry": "A2u", "allowed_in": "infrared", "gruneisen_parameter": 0.57, "slope_cm-1_per_GPa": 1.6, "kinetic_energy_and_motion": "Lu 62%, Bi 35%"}, {"frequency_cm-1": 264, "symmetry": "Eu", "allowed_in": "infrared", "gruneisen_parameter": 1.38, "slope_cm-1_per_GPa": 5.3, "kinetic_energy_and_motion": "O 91%; stretches Lu–O"}, {"frequency_cm-1": 273, "symmetry": "Eg", "allowed_in": "Raman", "gruneisen_parameter": 1.45, "slope_cm-1_per_GPa": 5.8, "kinetic_energy_and_motion": "O 95%; stretches Bi–O and Lu–O"}, {"frequency_cm-1": 306, "symmetry": "B2u", "allowed_in": "neither Raman nor infrared", "gruneisen_parameter": 0.85, "slope_cm-1_per_GPa": 3.8, "kinetic_energy_and_motion": "O 100%; stretches Lu–O and Bi–O"}, {"frequency_cm-1": 417, "symmetry": "A2u", "allowed_in": "infrared", "gruneisen_parameter": 0.32, "slope_cm-1_per_GPa": 1.9, "kinetic_energy_and_motion": "O 91%; stretches Lu–O and Bi–O"}, {"frequency_cm-1": 446, "symmetry": "B1g", "allowed_in": "Raman", "gruneisen_parameter": 0.64, "slope_cm-1_per_GPa": 4.2, "kinetic_energy_and_motion": "O 100%; stretches Lu–O and Bi–O"}, {"frequency_cm-1": 470, "symmetry": "Eg", "allowed_in": "Raman", "gruneisen_parameter": 0.8, "slope_cm-1_per_GPa": 5.5, "kinetic_energy_and_motion": "O 100%; stretches Bi–O and Lu–O"}, {"frequency_cm-1": 473, "symmetry": "Eu", "allowed_in": "infrared", "gruneisen_parameter": 0.78, "slope_cm-1_per_GPa": 5.4, "kinetic_energy_and_motion": "O 100%; stretches Bi–O"}, {"frequency_cm-1": 554, "symmetry": "A1g", "allowed_in": "Raman", "gruneisen_parameter": 0.54, "slope_cm-1_per_GPa": 4.4, "kinetic_energy_and_motion": "O 96%; stretches Lu–O and Bi–O"}], "bulk_modulus_GPa": 69, "percent_change_of_axes_for_1_percent_of_volume": {"a": 0.17, "c": 0.66}}, "ground_state": {"method": "r²SCAN", "program": "dft", "energy_above_hull_meV_per_atom": 0, "magnetic_order": "none"}, "notes_on_the_results": {"notes": ["A separate calculation of its harmonic spectrum, by frozen waves, found no imaginary mode at its own wavevectors."]}, "run_times": {"this_property": ["r²SCAN relaxation in a fixed cell, 5 runs (8 atoms, 294 k-points): from 11 s (1 step) to 21 s (4 steps) on 4 vCPUs (AMD EPYC), summing to 79 s.", "r²SCAN DFPT Γ-point phonons with their ground state, 3 runs (8 atoms, 100 k-points): 14 to 33 s each on 16 vCPUs (AMD EPYC), summing to 63 s.", "Together these used 22 vCPU-minutes."]}}